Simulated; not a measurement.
{"material": "amorphous In₅₈Sn₃₃Ga₉ oxide", "family": "amorphous oxide semiconductors", "design": {"base": "In", "second": "Ga", "second_percent": 9, "third": "Sn", "third_percent": 33, "fourth": null, "fourth_percent": 0}, "nominal_atomic_percent": {"Ga": 3.38, "In": 21.76, "O": 62.48, "Sn": 12.38}, "method": "One cell of this glass, which learned potentials quenched from the melt and DFT then relaxed. One cell's values scatter about the glass's. Springs kept the hot anions from pairing. So fast a quench leaves more disorder than a real glass has, and the composition may really crystallise or unmix. VASP then calculated the cells in r²SCAN+rVV10 at one k-point, without spin. A cell counts as relaxed if no force is over 0.15 eV/Å. A learned potential proposes how the ions follow a strain or a field, and directions in which it slides are pinned. That can leave one cell's modulus a fifth too high. The moduli are Voigt's averages, an upper bound. Neighbours are counted within 1.32 times the cation's usual distance to its three nearest anions, and their means are over the cations. The mean bond length averages each kind of bond's median. The formation energy is from the elements' crystals and molecules, whose runs had their own cutoff and k-meshes, with no correction. The electrons' responses are plain r²SCAN's. ε∞ is from our DFT code, by perturbation theory on a 3×3×3 mesh, with the cells as VASP had relaxed them. The ions' part of κ is VASP's, with Born charges from a finite field at one k-point. The spectrum is VASP's, of independent electrons on a 3×3×3 mesh, with the empty bands raised by HSE06's shift. Tauc's line is fitted where α is 30,000 to 200,000 per cm, and no gap is given where it ends well below the cells' lowest transitions. The index is at 633 nm, from our DFT code's ε∞, with that spectrum's dispersion.", "check_against_measurements": {"summary": "Against measurements on dense films and bulk glasses of oxides and oxynitrides, this method's mean error, and its root-mean-square error in a change, were: density 1% low and 5% (45 cases); Young's modulus 18% low and 21% (29 cases); index 1% high and 3% (34 cases); dielectric constant κ 3% low and 37% (76 cases); Tauc gap 13% low and 23% (31 cases, and 1 with no value). Over amorphous materials of all sorts, they were 1% high and 2% for 50 bond lengths, and 1% high and 13% for 53 coordination numbers. No formation energy or thermal conductivity was compared. Those cases had ε∞ from VASP's finite field at one k-point, so the index and κ with our DFT code's ε∞ haven't been compared with measurements.", "properties": {"density": {"bar": "met", "least_change_taken_as_resolved": "12%"}, "Young's modulus": {"bar": "missed, with an error in a change of 21% (23% among films), against a bar of 11% and 64% for predicting no change", "least_change_taken_as_resolved": "26%"}, "refractive index": {"bar": "missed, with an error in a change of 4.1% among films, against a bar of 3.5% and 19% for predicting no change", "least_change_taken_as_resolved": "7%"}, "dielectric constant κ": {"bar": "missed, with an error in a change of 37% (45% among films), against a bar of 15% and 90% for predicting no change", "least_change_taken_as_resolved": "57%"}, "mean bond length": {"bar": "missed, with an error in a change of 2.7% among films, against a bar of 2% and 22% for predicting no change", "least_change_taken_as_resolved": "4%"}, "mean coordination number": {"bar": "missed, with an error in a change of 13% (15% among films), against a bar of 10% and 69% for predicting no change", "least_change_taken_as_resolved": "17%"}}}, "atoms_in_the_cell": {"Ga": 4, "In": 22, "O": 63, "Sn": 12}, "density_g_per_cm3": 6.734, "youngs_modulus_gpa": 123.204, "mean_coordination": 5.605, "mean_bond_length_angstrom": 2.111, "formation_energy_ev_per_atom": -1.797, "static_dielectric_constant": 14.607, "refractive_index": 2.182, "bulk_modulus_gpa": 118.623, "shear_modulus_gpa": 46.426, "electronic_dielectric_constant": 4.446, "hse06_gap_between_levels_at_gamma_ev": 1.95, "failures": [], "structure_from_the_learned_potential": {"cubic_cell_side_angstrom": 10.899, "positions_angstrom": {"Ga": [[3.161, 9.837, 7.107], [7.27, 0.484, 10.571], [4.944, 7.147, 7.531], [7.54, 8.768, 1.912]], "In": [[5.001, 1.199, 5.524], [0.507, 4.87, 9.773], [4.927, 6.105, 2.274], [10.206, 0.311, 1.733], [8.401, 10.474, 4.424], [2.241, 2.348, 1.025], [0.065, 5.083, 5.884], [8.997, 8.436, 9.302], [1.218, 7.813, 9.151], [2.293, 0.03, 4.058], [2.904, 6.43, 5.174], [2.122, 10.791, 9.882], [10.739, 8.034, 3.557], [5.923, 4.978, 5.658], [5.16, 8.093, 10.532], [9.188, 6.301, 0.683], [3.697, 5.105, 10.054], [2.108, 2.744, 7.291], [7.989, 2.213, 6.657], [8.28, 7.759, 6.181], [6.79, 3.729, 0.472], [7.109, 2.458, 3.344]], "O": [[8.044, 5.036, 10.28], [2.257, 4.326, 5.699], [2.073, 5.952, 8.954], [4.069, 7.517, 3.66], [3.153, 0.814, 8.063], [0.727, 1.065, 0.29], [3.531, 6.972, 0.643], [2.937, 1.692, 5.401], [8.063, 6.973, 8.115], [7.772, 9.746, 6.505], [8.955, 1.382, 3.106], [1.568, 9.27, 3.028], [10.479, 4.502, 3.709], [9.045, 6.855, 2.712], [4.281, 5.64, 6.601], [6.192, 7.542, 1.371], [2.157, 4.331, 0.481], [6.541, 2.212, 10.042], [3.31, 1.468, 2.652], [3.076, 5.112, 3.203], [5.1, 3.183, 4.632], [0.937, 6.938, 2.02], [5.719, 8.557, 8.536], [0.184, 2.934, 6.076], [6.188, 7.36, 5.979], [8.966, 5.966, 5.493], [5.554, 10.832, 9.643], [0.921, 2.894, 9.13], [9.569, 0.806, 5.875], [4.934, 10.184, 6.393], [4.492, 10.472, 3.827], [3.639, 8.134, 6.316], [8.915, 2.743, 8.465], [8.451, 3.346, 4.839], [10.511, 4.653, 0.806], [5.886, 2.001, 1.798], [10.549, 8.601, 7.876], [8.111, 10.398, 9.134], [7.985, 3.989, 2.141], [6.983, 8.991, 3.785], [8.465, 8.25, 0.34], [3.926, 9.601, 0.945], [0.888, 6.786, 4.996], [1.675, 10.195, 6.011], [3.61, 1.223, 10.838], [9.868, 9.019, 5.217], [2.781, 9.133, 8.75], [0.275, 0.26, 8.498], [6.47, 5.518, 3.768], [6.074, 1.419, 7.435], [10.432, 6.858, 9.984], [5.06, 6.365, 9.232], [1.411, 3.091, 2.894], [9.009, 1.16, 0.141], [7.083, 4.157, 7.143], [6.712, 10.414, 1.221], [10.345, 5.104, 7.889], [3.764, 3.399, 8.676], [1.23, 9.121, 0.009], [0.436, 0.773, 3.552], [6.969, 1.085, 4.932], [9.304, 9.55, 2.589], [5.006, 4.636, 0.788]], "Sn": [[10.691, 10.224, 6.718], [10.245, 1.69, 9.526], [3.092, 3.286, 4.111], [6.462, 10.261, 7.894], [4.826, 0.307, 1.769], [1.07, 4.967, 2.195], [8.495, 5.197, 3.69], [4.761, 1.743, 9.137], [8.42, 4.993, 8.341], [10.339, 2.359, 4.314], [2.373, 8.343, 1.479], [5.214, 8.731, 4.777]]}}, "structure_relaxed_by_dft": {"cubic_cell_side_angstrom": 10.89, "positions_angstrom": {"Ga": [[3.161, 9.823, 7.113], [7.266, 0.489, 10.564], [4.949, 7.129, 7.529], [7.535, 8.757, 1.913]], "In": [[5.0, 1.195, 5.505], [0.508, 4.861, 9.765], [4.908, 6.095, 2.268], [10.213, 0.32, 1.732], [8.407, 10.472, 4.411], [2.242, 2.355, 1.019], [0.068, 5.082, 5.882], [8.992, 8.424, 9.297], [1.22, 7.807, 9.158], [2.292, 0.028, 4.056], [2.905, 6.422, 5.176], [2.142, 10.774, 9.892], [10.729, 8.029, 3.554], [5.929, 4.964, 5.653], [5.155, 8.106, 10.519], [9.163, 6.277, 0.687], [3.69, 5.105, 10.037], [2.097, 2.73, 7.284], [7.979, 2.204, 6.653], [8.28, 7.756, 6.179], [6.767, 3.72, 0.472], [7.112, 2.466, 3.341]], "O": [[8.031, 5.013, 10.271], [2.259, 4.316, 5.688], [2.072, 5.946, 8.929], [4.054, 7.516, 3.652], [3.144, 0.808, 8.058], [0.739, 1.063, 0.292], [3.516, 6.97, 0.63], [2.932, 1.687, 5.4], [8.065, 6.959, 8.105], [7.787, 9.753, 6.504], [8.957, 1.403, 3.09], [1.559, 9.269, 3.025], [10.465, 4.501, 3.71], [9.031, 6.864, 2.715], [4.284, 5.621, 6.59], [6.156, 7.548, 1.384], [2.147, 4.339, 0.481], [6.536, 2.214, 10.02], [3.314, 1.482, 2.651], [3.069, 5.108, 3.195], [5.1, 3.178, 4.612], [0.933, 6.929, 2.022], [5.731, 8.551, 8.525], [0.185, 2.929, 6.082], [6.193, 7.361, 5.972], [8.958, 5.957, 5.496], [5.541, 10.821, 9.628], [0.923, 2.885, 9.126], [9.565, 0.817, 5.865], [4.936, 10.174, 6.381], [4.489, 10.461, 3.81], [3.635, 8.118, 6.32], [8.916, 2.735, 8.452], [8.438, 3.352, 4.845], [10.489, 4.624, 0.811], [5.899, 1.996, 1.79], [10.549, 8.594, 7.873], [8.12, 10.396, 9.13], [7.971, 4.016, 2.133], [6.982, 8.99, 3.786], [8.424, 8.221, 0.331], [3.895, 9.611, 0.934], [0.89, 6.787, 4.994], [1.674, 10.184, 6.009], [3.629, 1.237, 10.836], [9.862, 9.01, 5.212], [2.806, 9.11, 8.768], [0.28, 0.262, 8.483], [6.455, 5.528, 3.761], [6.062, 1.424, 7.417], [10.432, 6.849, 9.997], [5.069, 6.356, 9.233], [1.399, 3.08, 2.898], [9.007, 1.168, 0.151], [7.069, 4.142, 7.149], [6.69, 10.397, 1.211], [10.342, 5.099, 7.884], [3.751, 3.397, 8.661], [1.208, 9.121, 0.02], [0.433, 0.764, 3.563], [6.964, 1.075, 4.915], [9.297, 9.552, 2.574], [4.977, 4.616, 0.792]], "Sn": [[10.68, 10.215, 6.711], [10.237, 1.681, 9.519], [3.091, 3.28, 4.103], [6.465, 10.258, 7.885], [4.819, 0.313, 1.759], [1.058, 4.96, 2.193], [8.482, 5.205, 3.691], [4.757, 1.747, 9.119], [8.417, 4.979, 8.332], [10.337, 2.359, 4.318], [2.364, 8.336, 1.48], [5.212, 8.721, 4.766]]}}, "run_times": ["r²SCAN response to a field in our DFT code, 4 runs (96 to 101 atoms): 27 to 31 s each on one H100."]}